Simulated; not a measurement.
{"formula": "TbCl2F", "space_group": "C2/c", "property": "Seebeck coefficient against doping and temperature", "of": {"carriers": "electrons"}, "method": {"name": "Boltzmann equation at a constant relaxation time, on r²SCAN's bands with spin–orbit coupling", "program": "VASP 6.6.1 and BoltzTraP2 26.3.1", "known_error": "In our only tests with gaps over 1 eV in r²SCAN, on three oxides and TiCoSb, whose gaps reach 2.2 eV, it fell short of all 14 measured coefficients, typically by a third."}, "notes": ["The bands are VASP's, with its own PAW files, since our DFT code can't give spin–orbit coupling with the PAW files that we made to hold 4f in the core. So their gap without the coupling can differ from the ground state's.", "BoltzTraP2 interpolated the bands from 317 k-points that symmetry leaves distinct, and misses further points near the edges by about 1 meV.", "Each mass is that of one parabolic band with as many electrons and the same conductivity or Seebeck coefficient.", "The values without an axis are for grains of all orientations side by side. In so low a symmetry the axes are the conductivity's principal ones, which are found anew at each doping and temperature.", "While one sign of carrier conducts, the coefficient depends on how the relaxation time changes with energy, and not on its length. The second set of values has scattering in proportion to the density of states, which in doped crystals missed measurements by more, nearly always falling short, and sometimes had the wrong sign.", "Doping only moves the Fermi level in the static crystal's bands, which is crude at 10²¹ per cm³. Phonon drag and polarons are left out, and whether the crystal can be so doped or so heated isn't calculated.", "The remaining notes are on the crystal's structure and ground state.", "Tb is calculated as trivalent, with its 4f electrons held in the core, so their moment and levels are left out. Its PAW file is pslibrary's, regenerated with an added f projector that was set by agreement with VASP.", "Tb's filled 4f level can really lie above the anions' bands, and narrow the gap greatly.", "The gap in r²SCAN is usually too narrow, unless a real 4f level lies inside it."], "caution": "Some of these results are doubtful; see the notes after them.", "structure": {"cell": {"a": 8.884, "b": 5.808, "c": 6.827, "beta": 109.79}, "sites": [["Tb", "4e", 0, 0.2316, 0.25], ["Cl", "8f", 0.1896, 0.4732, 0.6059], ["F", "4a", 0, 0, 0]], "relaxed_in": "r²SCAN", "starting_structure": "a calculated one from the Materials Project"}, "values": {"net_doping_per_cm3": [1e+18, 1e+19, 1e+20, 1e+21], "seebeck_coefficient_microvolt_per_K": {"300 K": [-669, -471, -277, -102], "600 K": [-752, -554, -356, -168], "900 K": [-798, -600, -402, -209]}, "seebeck_coefficient_with_scattering_by_density_of_states_microvolt_per_K": {"300 K": [-608, -411, -223, -76], "600 K": [-704, -505, -309, -125], "900 K": [-753, -554, -357, -166]}, "seebeck_coefficient_by_axis_microvolt_per_K": {"best conducting": {"300 K": [-675, -477, -282, -103], "600 K": [-751, -552, -355, -163], "900 K": [-790, -591, -393, -198]}, "second": {"300 K": [-668, -470, -275, -99], "600 K": [-746, -547, -350, -160], "900 K": [-791, -593, -395, -202]}, "third": {"300 K": [-652, -454, -262, -109], "600 K": [-771, -573, -378, -202], "900 K": [-837, -639, -442, -252]}}, "conductivity_over_relaxation_time_1e18_per_ohm_m_s": {"300 K": [0.014, 0.14, 1.4, 12], "600 K": [0.012, 0.12, 1.2, 11], "900 K": [0.011, 0.1, 1.0, 9.9]}, "conductivity_over_relaxation_time_by_axis_1e18_per_ohm_m_s": {"best conducting": {"300 K": [0.021, 0.21, 2.1, 20], "600 K": [0.019, 0.19, 1.9, 18], "900 K": [0.016, 0.16, 1.6, 15]}, "second": {"300 K": [0.014, 0.14, 1.4, 12], "600 K": [0.012, 0.12, 1.2, 11], "900 K": [0.0099, 0.099, 0.99, 9.2]}, "third": {"300 K": [0.0061, 0.061, 0.59, 4.8], "600 K": [0.0053, 0.053, 0.52, 5.1], "900 K": [0.0053, 0.053, 0.53, 5.3]}}, "fermi_level_above_the_conduction_band_bottom_eV": {"300 K": [-0.13, -0.08, -0.01, 0.08], "600 K": [-0.33, -0.21, -0.09, 0.06], "900 K": [-0.54, -0.37, -0.19, 0.01]}, "conductivity_mass_in_electron_masses": {"300 K": [2.0, 2.0, 2.1, 2.3], "600 K": [2.3, 2.3, 2.4, 2.5], "900 K": [2.7, 2.7, 2.7, 2.9]}, "seebeck_mass_in_electron_masses": {"300 K": [3.9, 3.9, 3.9, 3.7], "600 K": [3.7, 3.7, 3.7, 3.6], "900 K": [3.5, 3.5, 3.5, 3.5]}, "highest_power_factor_over_relaxation_time_1e10_W_per_m_K2_s": {"300 K": 15, "600 K": 31, "900 K": 43}, "doping_at_that_power_factor_per_cm3": {"300 K": 5e+20, "600 K": 1e+21, "900 K": 1e+21}, "seebeck_coefficient_at_that_power_factor_microvolt_per_K": {"300 K": -153, "600 K": -168, "900 K": -209}, "gap_of_these_bands_eV": 5.4}, "ground_state": {"method": "r²SCAN", "program": "our DFT code", "energy_above_hull_meV_per_atom": 2, "magnetic_order_without_4f_moments": "none"}, "notes_on_the_results": {"notes": ["The bands have a gap of 5.40 eV, against a gap of 5.43 eV without spin–orbit coupling. The 4f electrons of Tb are held in the core. That leaves out their moments, which would scatter the carriers, and their levels, which may lie in the gap and trap them.", "Within 0.3 eV of their bottom, the conduction bands have minima at a point near k = (0.36, 0, 0.12) (2 valleys), at the zone-boundary point k = (1, 0, 0) (one valley, 0.03 eV higher), at the zone-boundary point k = (1, 0, 0) (one valley, 0.13 eV higher) and at a point near k = (0.12, 0.38, −0.12) (2 valleys, 0.20 eV higher). Here k is in the reciprocal axes of the conventional cell. Valleys with a barrier of under 15 meV between them count as one.", "The highest power factor is sought among the dopings of 10¹⁷ to 10²¹ per cm³ that give the coefficient the carriers' own sign, and leave the Fermi level within 0.5 eV of the gap. At 600 and 900 K it is still rising at one of those limits."]}, "run_times": {"this_property": ["VASP, r²SCAN single point, 2 runs (8 atoms): 41 s (30 k-points, light settings) and 2.0 min (144 k-points) on 4 vCPUs (AMD EPYC).", "VASP, r²SCAN single point with band energies (8 atoms, 72 k-points, bands at 182 k-points): 5.6 min on 4 vCPUs (Intel Xeon).", "VASP, r²SCAN+SOC single point with band energies, 3 runs (8 atoms, 72 k-points): from 6.7 min (bands at 15 k-points) to 27 min (bands at 262 k-points) on 16 vCPUs, summing to 43 min.", "BoltzTraP2, band interpolation and Boltzmann transport (8 atoms, 11 bands, 317 irreducible k-points): 6 s on 4 vCPUs (AMD EPYC).", "BoltzTraP2, band interpolation and search for valleys (8 atoms, 11 bands, 317 irreducible k-points): 3 s on 4 vCPUs (AMD EPYC).", "Together these used 12 vCPU-hours."]}}